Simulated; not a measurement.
{"formula": "Zr9Mo4B", "space_group": "P6_3/mmc", "property": "surface energy and work function", "of": {"face": "(1 0 -1 1)", "terminations": ["Mo, with Zr at 0.21 Å beneath it as cut", "Zr, with 2 Mo at 0.58 Å beneath it as cut"]}, "method": {"name": "r²SCAN on a slab", "program": "dft", "known_error": "In our r²SCAN tests, work functions were 0.2 eV too low on average and up to 0.7 (37 faces of 16 crystals), and five elements' mean surface energies within 21% of measurement; compounds' are untested."}, "notes": ["The surface stress is rough: in our test on one face of a metal, it went from 0.8 to 1.9 N/m with the mesh and the thickness.", "The cut breaks 24.4 Zr–Zr (3.18 to 3.37 Å), 15.3 Zr–Mo (2.91 to 3.12 Å), 3.1 Mo–Mo (2.70 Å) and 2.0 Zr–B (2.56 Å) bonds per nm², for the two new faces together.", "The slab's two sides differ, so its energy and stress are their means, and any pair of numbers is in the order of the terminations.", "The slab is bare and stoichiometric. A learned potential (PET-OMat) chose its cut and starting positions, from which r²SCAN relaxed it, with its middle held. A reconstruction may have been missed, and no other thickness was tried."], "values": {"mean_surface_energy_J_per_m2": 2.16, "work_function_eV": [3.79, 3.73], "mean_tensile_surface_stress_averaged_over_directions_N_per_m": 1.8, "outer_atoms_move_out_from_slab_middle_A": [{"Mo": -0.23}, {"Zr": -0.21}]}, "structure": {"cell": {"a": 8.635, "c": 8.569}, "sites": [["Zr", "6h", 0.5399, 0.0798, 0.25], ["Zr", "12k", 0.2032, 0.4064, 0.0558], ["Mo", "2a", 0, 0, 0], ["Mo", "6h", 0.8907, 0.7814, 0.25], ["B", "2c", "1/3", "2/3", 0.25]], "relaxed_in": "r²SCAN", "starting_structure": "a calculated one from the Materials Project", "slab": {"atoms": 56, "thickness_A": 11.3, "surface_cell": {"a": 8.64, "b": 12.16, "gamma": 69.2}}}, "ground_state": {"method": "r²SCAN", "program": "dft", "energy_above_hull_meV_per_atom": 35, "magnetic_order": "none"}, "notes_on_the_results": {"notes": ["Another cut of this face gives 2.15 J/m²."]}, "run_times": {"this_property": ["The learned potential PET-OMat, first guess at the structure, which DFT may not use (28 atoms): 11 s on 4 vCPUs (Intel Xeon).", "The learned potential PET-OMat, screening and relaxations of candidate slabs, 4 runs: from 90 s (at most 167 atoms, 2 faces) to 5.7 min (at most 112 atoms, 11 faces) on 16 vCPUs (AMD EPYC), summing to 11 min.", "r²SCAN relaxation in a fixed cell, 3 runs (cell with vacuum): from 1.7 min (56 atoms, 25 k-points, 6 steps) to 5.3 min (112 atoms, 15 k-points, 10 steps) on 16 vCPUs, summing to 10 min.", "r²SCAN relaxation in a fixed cell, 4 runs (cell with vacuum): from 6 s (56 atoms, 25 k-points, 6 steps) to 13 s (112 atoms, 9 k-points, 8 steps) on one H100 GPU, summing to 42 s.", "r²SCAN single point, 3 runs: from 6.1 min (28 atoms, 441 k-points) to 12 min (28 atoms, 420 k-points) on 4 vCPUs (Intel Xeon), summing to 28 min.", "r²SCAN single point, 2 runs: 10 s (112 atoms, 28 k-points, cell with vacuum) and 10 s (56 atoms, 240 k-points) on one H100 GPU.", "r²SCAN single point, 8 runs: from 19 s (28 atoms, 392 k-points) to 6.0 min (112 atoms, 20 k-points, cell with vacuum) on 16 vCPUs, summing to 20 min.", "Together these used 13 vCPU-hours and 62 s of an H100.", "These runs were for 7 cuts of its faces together."]}}